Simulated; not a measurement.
{"formula": "CaI2·4H2O", "space_group": "P2_1/c", "property": "relaxed structure and formation energy", "method": {"name": "r²SCAN+rVV10", "program": "dft", "known_error": "On molecular and organic crystals with hydrogen in our tests, none with a Hubbard U, it put 14 formation energies 0.1 eV per atom below their measured enthalpies, and made volumes 5% too small, on average. Its competing phases and elements may have used any of our builds. Put on one zero, their energies agreed within 0.13 meV per atom in nine of ten, but about one magnetic run in fifty ended in another state."}, "notes": ["A learned potential took the relaxation's first steps, and DFT finished it. No distortion of lower symmetry was looked for, except any that an order of spins or orbitals brings, so the crystal may be unstable against one.", "The values with spin–orbit coupling rest on a further run, with no atom moved. All the others leave it out.", "The hull is built from a list of measured and predicted phases of these elements, in the same method. Most of those were relaxed by a learned potential and then loosely by DFT, which in a few left the potential's cell as it was.", "The formation energy leaves out zero-point energy, which matters with so much hydrogen.", "The cohesive energy is relative to free atoms, and not to free molecules.", "A label such as O1 counts that element's sites, in the structure's order.", "The formation energy is relative to fcc Ca, O₂ molecules, H₂ molecules and solid I₂.", "Another structure of this formula may hold other molecules, as an isomer does, and then isn't a form of the same compound.", "In a crystal of molecules, the gap in r²SCAN+rVV10 was typically 35 to 45% narrower than by G₀W₀ in our tests.", "With spin–orbit coupling a gap in r²SCAN+rVV10 is usually too narrow, so it needn't be nearer the real one than the gap without."], "caution": "Some of these results are doubtful; see the notes after them.", "values": {"formation_energy_eV_per_atom": -1.249, "energy_above_hull_meV_per_atom": 7, "cohesive_energy_eV_per_atom": 3.6, "band_gap_eV": 4.43, "gap_is_direct": true, "least_direct_gap_eV": 4.43, "density_g_per_cm3": 2.7, "volume_Å3_per_atom": 15.0, "magnetic_order": "none", "formation_energy_with_spin_orbit_eV_per_atom": -1.245, "band_gap_with_spin_orbit_eV": 4.18, "least_direct_gap_with_spin_orbit_eV": 4.18, "dimensions_of_bonding": 0, "is_polar": false, "nearest_neighbours_Å": {"O–H": 0.97, "Ca–O": 2.32, "H–I": 2.55}, "neighbours": {"Ca": "4 O (2 at 2.32 and 2 at 2.33 Å) and 2 I at 3.12 Å [CaO₄I₂ octahedron, angles 86 to 94°]", "O1 and O2": "2 H at 0.97 Å (103 to 105° apart) and 1 Ca at 2.32 to 2.33 Å", "H1, H2, H3 and H4": "1 O at 0.97 Å, facing 1 I at 2.55 to 2.62 Å (O–H···I 161 to 176°)", "I": "4 H at 2.55 to 2.62 Å (bonded to other atoms) and 1 Ca at 3.12 Å"}, "lowest_mixture_of_other_formulas": [{"formula": "CaI2·6H2O", "space_group": "P321", "share_of_atoms": 0.933, "formation_energy_eV_per_atom": -1.213, "structure_is_by_analogy": true}, {"formula": "CaI2", "space_group": "P-3m1", "share_of_atoms": 0.067, "formation_energy_eV_per_atom": -1.849, "structure_is_from": "the Materials Project"}], "energy_above_that_mixture_meV_per_atom": 7}, "structure": {"cell": {"a": 6.759, "b": 7.669, "c": 9.221, "beta": 109.72}, "sites": [["Ca", "2a", 0, 0, 0], ["O", "4e", -0.0035, -0.0012, 0.7461], ["O", "4e", 0.2383, 0.2298, 0.0585], ["H", "4e", 0.1033, 0.5575, 0.8421], ["H", "4e", 0.0992, 0.5548, 0.207], ["H", "4e", 0.3252, 0.2566, -0.004], ["H", "4e", 0.3357, 0.2429, 0.1635], ["I", "4e", 0.3492, 0.7149, 0.0889]], "relaxed_in": "r²SCAN+rVV10", "before_relaxation": {"source": "a guess, made by putting other elements into another crystal's structure, and relaxing or resizing it with learned potentials", "space_group": "P2_1/c", "cell": {"a": 6.651, "b": 8.297, "c": 9.704, "beta": 109.48}, "sites": [["Ca", "2a", 0, 0, 0], ["O", "4e", 0.0074, 0.005, 0.7599], ["O", "4e", 0.2771, 0.1892, 0.0761], ["H", "4e", 0.0879, 0.5622, 0.824], ["H", "4e", 0.1043, 0.5538, 0.2221], ["H", "4e", 0.363, 0.2271, 0.0189], ["H", "4e", 0.3686, 0.1997, 0.1773], ["I", "4e", 0.3154, 0.7045, 0.0721]]}}, "notes_on_the_results": {"notes": ["The crystal's relaxation moved far from the starting structure.", "The strongest bonds, judged by their lengths, form separate CaO₄H₈I₂ groups, and the shortest contact between those is H–I at 2.55 Å. Between atoms other than H it is O–O at 3.41 Å.", "Another structure of this formula, one built by analogy with a form of CaO₄H₈Cl₂, in space group P-1, lies 7 meV per atom below the crystal. That structure has a formation energy of −1.256 eV per atom and 13.2 Å³ per atom, and is listed with 30 atoms in its primitive cell. On its own mesh of k-points, that structure's gap is 4.3 eV in r²SCAN+rVV10.", "No moments survive from a start with parallel spins.", "The band gap is direct, at Γ."]}, "run_times": {"relaxation_and_ground_state": ["The learned potential PET-MAD, first guess at the structure, which DFT may not use (30 atoms): 16 s on 4 vCPUs (AMD EPYC).", "r²SCAN+rVV10 single point (30 atoms, 24 k-points, spin-polarised): 29 s on 16 vCPUs (Intel Xeon).", "r²SCAN+rVV10 single point (30 atoms, 16 k-points): 6 s on 4 vCPUs (AMD EPYC).", "r²SCAN+rVV10 relaxation, 2 runs (30 atoms): 17 s (90 k-points, 2 steps) and 66 s (24 k-points, 10 steps) on 16 vCPUs (Intel Xeon).", "r²SCAN+rVV10 single point with band energies, 2 runs (30 atoms, 24 k-points): 5 s (bands at 5 k-points) and 14 s (bands at 75 k-points) on 16 vCPUs (Intel Xeon).", "r²SCAN+rVV10+SOC single point with band energies, 2 runs (30 atoms, 16 k-points): 20 s (with a search for the band edges over many further k-points) and 23 s (bands at 12 k-points) on 16 vCPUs (Intel Xeon).", "Together these used 48 vCPU-minutes."]}}